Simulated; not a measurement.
{"formula": "Cs3Sr2PuO6", "space_group": "C2/m", "property": "effective masses", "method": {"name": "r²SCAN without spin–orbit coupling or phonons, as the bare bands' conductivity masses, averaged over each edge's carriers at 300 K", "program": "The DFT code and BoltzTraP2 26.3.1"}, "notes": ["A carrier's mass is the harmonic mean over directions.", "The distance to the next band is the least at one k-point, among the states within 0.1 eV of the edge.", "The masses are averaged over magnetic domains.", "The moments are held in their order, which a real crystal may have lost at 300 K. Another order, even of nearly the same energy, can halve or double a heavy mass.", "Values are capped at 50 mₑ. A heavier mass is only rough, and the interpolation's noise can make it far too light.", "In reality an actinide's 5f bands are much changed by spin–orbit coupling and by correlation, which are left out, so the figures for any edge that is made of them are only a rough guide.", "The remaining notes are on the crystal's structure and ground state.", "A partly filled 5f shell has several states in r²SCAN, and a calculation can end in one that is up to 0.1 eV per atom above the lowest, with another gap and another ranking of the magnetic orders.", "r²SCAN puts the filled 5f levels of plutonium too high and the empty ones too low, so the real gap may be much wider than r²SCAN's, as it was by 1.5 to 2 eV in our tests of three dioxides.", "r²SCAN can choose the wrong magnetic order, or give one to a crystal that really has none."], "caution": "Some of these results are doubtful; see the notes after them.", "structure": {"cell": {"a": 6.387, "b": 11.049, "c": 7.141, "beta": 107.12}, "sites": [["Cs", "2a", 0, 0, 0], ["Cs", "4g", 0, 0.3314, 0], ["Sr", "4h", 0, 0.1664, 0.5], ["Pu", "2d", 0, 0.5, 0.5], ["O", "4i", 0.2696, 0, 0.6749], ["O", "8j", 0.2006, 0.3564, 0.6702]], "relaxed_in": "r²SCAN", "starting_structure": "a calculated one from the Alexandria database"}, "values": {"electron_mass_mₑ": "over 50", "electron_masses_by_direction_mₑ": {"along b": "over 50", "at 18° from a": "over 50", "at 18° from the normal to the ab plane": "over 50"}, "electron_density_of_states_mass_mₑ": 24, "effective_density_of_conduction_states_at_300_K_per_cm3": 2.9e+21, "distance_to_the_next_conduction_band_of_its_spin_eV": 0.37, "hole_mass_mₑ": 15, "hole_masses_by_direction_mₑ": {"along b": 9.7, "at 6° from c": 15, "at 6° from the normal to the bc plane": 31}, "hole_density_of_states_mass_mₑ": 14, "effective_density_of_valence_states_at_300_K_per_cm3": 1.3e+21, "distance_to_the_next_valence_band_of_its_spin_eV": 0.0}, "ground_state": {"method": "r²SCAN", "program": "dft", "energy_above_hull_meV_per_atom": 0, "magnetic_order": "antiferromagnetic"}, "notes_on_the_results": {"notes": ["Electrons: 400 mₑ along b, 930 at 18° from a and 1500 at 18° from the normal to the ab plane, with a harmonic mean of 700. Their density-of-states mass, with all bands and valleys, is 23.7 mₑ. At the edge's own wavevector, the next band of its spin lies 0.37 eV higher. Among the states within 0.1 eV of the edge, that vertical distance is no smaller.", "HSE06 puts a band edge in another valley, so the masses may differ from these.", "The gap of these bands, 1.36 eV, is well under HSE06's, 3.12, so their edges may be other states than the real ones, or have other shapes.", "The magnetic cell is twice as large as the crystal's primitive cell. That folds the bands, so the next band can be the same one, brought from another wavevector.", "The remaining notes are on the crystal's structure and ground state.", "The ground state's moments on plutonium are the spins alone, without the orbital moments that spin–orbit coupling brings. The real moments on plutonium, and their order, may be quite different, or they may vanish."], "on_the_method": {"known_error": "We have no test on magnets or on bands as narrow as its electrons' and holes', whose masses depend strongly on the functional, and whose real carriers often hop as small polarons."}}, "run_times": {"this_property": ["r²SCAN single point with band energies, 4 runs (24 atoms, 90 k-points, spin-polarised): from 7.7 min (bands at 320 k-points) to 15 min (bands at 255 k-points) on 16 vCPUs, summing to 44 min.", "BoltzTraP2, band interpolation and Boltzmann transport (24 atoms, 10 bands, 292 irreducible k-points): 4 s on 4 vCPUs (AMD EPYC).", "Together these used 12 vCPU-hours."]}}